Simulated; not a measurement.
{"formula": "K3SbBr6", "space_group": "P2_1/c", "property": "effective masses", "method": {"name": "r²SCAN+rVV10 without spin–orbit coupling or phonons, as the bare bands' conductivity masses, averaged over each edge's carriers at 300 K", "program": "The DFT code and BoltzTraP2 26.3.1", "known_error": "We have no test on bands as narrow as its holes', whose masses depend strongly on the functional, and whose real carriers often hop as small polarons, while in our tests the electrons' masses of 12 semiconductors were 8% off HSE06's."}, "notes": ["A carrier's mass is the harmonic mean over directions.", "The distance to the next band is the least at one k-point, among the states within 0.1 eV of the edge.", "Spin–orbit coupling on its heavy atoms can change the masses markedly.", "Spin–orbit coupling splits a degenerate valence top, and can make the holes' density-of-states mass lighter.", "Coordinates of k are in the reciprocal axes of the conventional cell.", "The remaining notes are on the crystal's structure and ground state.", "The gap of a halide in r²SCAN+rVV10 is typically 25 to 35% too narrow, by our tests.", "With spin–orbit coupling a gap in r²SCAN+rVV10 is usually too narrow, so it needn't be nearer the real one than the gap without."], "structure": {"cell": {"a": 7.504, "b": 8.365, "c": 13.139, "beta": 122.99}, "sites": [["K", "2a", 0, 0, 0], ["K", "4e", 0.206, 0.0974, 0.7473], ["Sb", "2d", 0.5, 0, 0.5], ["Br", "4e", 0.1317, 0.1685, 0.4406], ["Br", "4e", 0.2734, 0.7092, 0.4272], ["Br", "4e", 0.4081, 0.0532, 0.2652]], "relaxed_in": "r²SCAN+rVV10", "starting_structure": "a calculated one from the Open Quantum Materials Database"}, "values": {"electron_mass_mₑ": 2.0, "electron_masses_by_direction_mₑ": {"along b": 1.1, "at 3° from a": 2.6, "at 3° from the normal to the ab plane": 5.2}, "electron_density_of_states_mass_mₑ": 2.3, "effective_density_of_conduction_states_at_300_K_per_cm3": 8.6e+19, "conduction_bottom_at": "zone-boundary point k = (0.5, 0, 0)", "distance_to_the_next_conduction_band_eV": 0.0, "hole_mass_mₑ": 5.2, "hole_masses_by_direction_mₑ": {"at 2° from the normal to the ab plane": 4.0, "along b": 6.1, "at 2° from a": 6.2}, "hole_density_of_states_mass_mₑ": 5.8, "effective_density_of_valence_states_at_300_K_per_cm3": 3.5e+20, "valence_top_at": "zone-boundary point k = (0, 0.5, 0.5)", "distance_to_the_next_valence_band_eV": 0.0}, "ground_state": {"method": "r²SCAN+rVV10", "program": "dft", "energy_above_hull_meV_per_atom": 13, "magnetic_order": "none"}, "notes_on_the_results": {"notes": ["Two bands meet at the valence top, to within 5 meV."]}, "run_times": {"this_property": ["r²SCAN+rVV10 single point with band energies, 5 runs (20 atoms, 18 k-points): from 7 s (bands at 28 k-points) to 68 s (bands at 320 k-points) on 16 vCPUs, summing to 2.9 min.", "BoltzTraP2, band interpolation and Boltzmann transport (20 atoms, 8 bands, 357 irreducible k-points): 4 s on 4 vCPUs (AMD EPYC).", "Together these used 47 vCPU-minutes."]}}